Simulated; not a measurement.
{"formula": "La2PaN4", "space_group": "Pbam", "property": "band gap", "method": {"name": "HSE06, without phonons or spin–orbit coupling", "program": "dft", "known_error": "We have no test on such magnets, and in our tests on 44 magnetic insulators of 3d metals HSE06 missed the measured gap by 0.7 eV on average."}, "notes": ["Whether the gap is direct is judged in the zone of the magnetic cell, which is twice as large as the crystal's primitive cell and folds its bands.", "HSE06 with spin–orbit coupling isn't set up here for magnets.", "Spin–orbit coupling, which is left out, may change this gap.", "The remaining notes are on the crystal's structure and ground state.", "Few compounds of Pa have been made, so a missing competing phase is likelier than usual.", "DFT can miss strong correlation in the 5f bands of protactinium, so the real states at the Fermi level may be quite different.", "r²SCAN can give a metal moments that are too large, or that the real one lacks, and can choose the wrong order."], "caution": "The crystal's structure or ground state is in some doubt; see the notes after the results.", "structure": {"cell": {"a": 6.152, "b": 10.344, "c": 3.674}, "sites": [["La", "4g", 0.0592, 0.3257, 0], ["Pa", "2b", 0, 0, 0.5], ["N", "4g", 0.2289, 0.0415, 0], ["N", "4h", 0.1427, 0.8099, 0.5]], "relaxed_in": "r²SCAN", "starting_structure": "a calculated one from the Alexandria database"}, "values": {"band_gap_eV": 0.56, "gap_type": "indirect", "least_direct_gap_eV": 0.69, "band_gap_with_spin_orbit_eV": null, "sizes_of_the_largest_moments_within_atomic_spheres_μB": {"N": 0.31, "Pa": 0.15}}, "ground_state": {"method": "r²SCAN", "program": "dft", "energy_above_hull_meV_per_atom": 72, "band_gap_eV": 0.0, "band_gap_with_spin_orbit_eV": 0.0, "magnetic_order": "antiferromagnetic", "kind_of_order_is_decided_in_this_method": false}, "notes_on_the_results": {"notes": ["The structure was relaxed as a metal's, since r²SCAN leaves it no gap.", "The remaining notes are on the crystal's structure and ground state.", "The magnetic order is undecided, since the lowest states are too close to rank with confidence.", "The ground state's bands, in r²SCAN, touch or overlap only slightly, and that functional can close a real gap.", "Spin–orbit coupling takes the ground state's density of states at the Fermi level from 0.19 to 0.24 per eV per atom."]}, "run_times": {"this_property": ["HSE06 single point with band energies, 2 runs (28 atoms, 54 k-points, spin-polarised): 17 min (bands at 10 k-points) and 18 min (bands at 8 k-points) on 32 vCPUs (Intel Xeon).", "PBEsol+U single point (28 atoms, 8 k-points, spin-polarised): 59 s on 4 vCPUs (Intel Xeon).", "HSE06 single point (28 atoms, 54 k-points, spin-polarised): 9.1 min on 32 vCPUs (Intel Xeon).", "Together these used 23 vCPU-hours."]}}